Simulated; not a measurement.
{"formula": "RhPd2In4", "space_group": "I4/mmm", "property": "Bader charges", "method": {"name": "r²SCAN, with Bader's analysis of the density", "program": "our DFT code", "known_error": "In our tests on over 100 crystals, our DFT code's and VASP's mean charges of an element differed by 0.01 e in the median, and by about 0.3 e at most, in perchlorates, where our DFT code's match a calculation with all the electrons."}, "notes": ["A Bader charge is not an oxidation state: in a salt it's usually smaller, and in an alloy it also counts how the atoms share the space.", "Our own script averages the atoms' charges, and gives any maximum of the density on a bond between two like atoms of a non-metal or metalloid to those atoms.", "Electrons between the atoms, as in an electride, count as an atom's unless the density has a maximum there."], "values": {"mean_charges_e": {"Rh": -0.76, "Pd": -0.68, "In": 0.53}, "mean_basin_volumes_Å3": {"Rh": 19.7, "Pd": 19.4, "In": 18.8}}, "structure": {"cell": {"a": 6.383, "c": 6.554}, "sites": [["Rh", "2a", 0, 0, 0], ["Pd", "4c", 0, 0.5, 0], ["In", "8f", 0.25, 0.25, 0.25]], "relaxed_in": "r²SCAN", "starting_structure": "a calculated one from the Alexandria database"}, "ground_state": {"method": "r²SCAN", "program": "our DFT code", "energy_above_hull_meV_per_atom": 69, "magnetic_order": "none"}, "run_times": {"this_property": ["Our DFT code, r²SCAN single point with Bader charges (7 atoms, 9×9×9 k-mesh): 16 s on 4 vCPUs (AMD EPYC)."]}}